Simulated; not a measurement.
{"formula": "K2Au(HF2)F4", "space_group": "P-1", "property": "Mössbauer parameters", "of": {"nucleus": "197Au"}, "method": {"name": "r²SCAN", "program": "dft", "known_error": "Those of linear gold(I) were 11 to 38% too small, and those of square-planar gold(III) up to 1.9 mm/s off, most of all where the measured one is near zero."}, "notes": ["Spin–orbit coupling is left out, which can move the gradients at and beside Au. In our tests it moved some heavy elements' by next to nothing, and Bi's in Bi₂Se₃ by over half.", "The remaining notes are on the crystal's structure and ground state.", "In our tests on compounds of Rh, Ir, Pd, Pt or Au with oxygen or a halogen, the gap in r²SCAN was typically 30 to 50% narrower than HSE06's, which may itself be too wide.", "With spin–orbit coupling a gap in r²SCAN is usually too narrow, so it needn't be nearer the real one than the gap without."], "values": {"sites": {"Au": {"isomer_shift_mm_per_s": null, "quadrupole_splitting_mm_per_s": -2.42, "Vzz_1e21_V_per_m2": -22.6, "asymmetry": 0.18, "Vzz_axis": "at 88° to its shortest bond (to F)"}}}, "structure": {"cell": {"a": 4.952, "b": 6.135, "c": 6.497, "alpha": 103.46, "beta": 104.77, "gamma": 109.96}, "sites": [["K", "2i", 0.444, 0.2865, 0.6786], ["Au", "1a", 0, 0, 0], ["H", "1g", 0, 0.5, 0.5], ["F", "2i", 0.1097, 0.41, 0.3943], ["F", "2i", 0.134, 0.9088, 0.262], ["F", "2i", 0.4152, 0.2405, 0.0731]], "relaxed_in": "r²SCAN", "starting_structure": "a calculated one from the Alexandria database"}, "ground_state": {"method": "r²SCAN", "program": "dft", "energy_above_hull_meV_per_atom": 39, "magnetic_order": "none"}, "notes_on_the_results": {"notes": ["The parameters are for atoms at rest. Velocities are for the γ ray of 77.3 keV. The splitting has the sign of eQVzz, for the ground level's tabulated quadrupole moment Q of +547 mb (Stone, IAEA, INDC(NDS)-0833, 2021).", "At Au the isomer shift comes out as −0.65 mm/s.", "By Löwdin's projections in the DFT code, Au's d orbitals hold 8.82 electrons, and dxy + dx²−y² − (dxz + dyz)/2 − dz² is −0.91, with z along the axis of Vzz. These counts move charge from anions to cations, so they compare only between sites with like neighbours, and to about 0.03 electron. A positive imbalance makes Vzz more positive, but uneven p orbitals, which aren't counted, often outweigh it.", "The isomer shift is against a source in Pt, from the density at the nucleus by a straight line that is fitted to the measured shifts of 12 sites. It misses those by nearly a fifth of their range, so the shift isn't given as a value."]}, "run_times": {"this_property": ["r²SCAN single point with electric field gradients (10 atoms, 252 k-points): 28 s on 4 vCPUs (Intel Xeon).", "r²SCAN single point (10 atoms, 252 k-points): 5 s on 16 vCPUs (AMD EPYC).", "Together these used 3.2 vCPU-minutes."]}}